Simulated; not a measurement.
{"formula": "Rb4Y3PaSe8", "space_group": "R-3m", "property": "magnetic ground state among collinear orders", "method": {"name": "r²SCAN+rVV10", "program": "dft", "known_error": "On compounds of Ce, Yb and the actinides in our tests, it told rightly whether a magnet has a net moment or is an antiferromagnet in 29 of 41, and gave moments to 30 of 43 that have no magnetic order. Its competing phases and elements may have used any of our builds. Put on one zero, their energies agreed within 0.13 meV per atom in nine of ten, but about one magnetic run in fifty ended in another state."}, "notes": ["The moments are spins alone, and a site's is that within a sphere whose radius is about 0.4 of its atom's shortest bond.", "The values with spin–orbit coupling rest on a further run, with no atom moved and the spins started along c. All the others leave it out.", "The polarisation is averaged over about 0.1 eV.", "Few compounds of Pa have been made, so a missing competing phase is likelier than usual.", "A partly filled 5f shell has several states in r²SCAN, and a calculation can end in one that is up to 0.1 eV per atom above the lowest, with another gap and another ranking of the magnetic orders.", "The moments on protactinium are the spins alone, without the orbital moment, which opposes the spin and is usually as large or larger. The real moments on protactinium, and their order, may be quite different, or they may vanish.", "r²SCAN+rVV10 can give a metal moments that are too large, or that the real one lacks, and can choose the wrong order."], "caution": "Some of these results are doubtful; see the notes after them.", "structure": {"cell": {"a": 8.43, "c": 23.728}, "sites": [["Rb", "3a", 0, 0, 0], ["Rb", "9e", 0.5, 0, 0], ["Y", "9d", 0.5, 0, 0.5], ["Pa", "3b", 0, 0, 0.5], ["Se", "6c", 0, 0, 0.2326], ["Se", "18h", 0.1654, 0.8346, 0.1]], "relaxed_in": "r²SCAN+rVV10", "starting_structure": "a calculated one from the Alexandria database"}, "values": {"magnetic_order": "ferromagnetic", "kind_of_order_is_decided_in_this_method": false, "net_moment_μB_per_formula_unit": 1.83, "magnetisation_T": 0.044, "site_moments_μB": {"Y": [0.06, 0.03], "Pa": 1.3}, "spin_polarisation_at_fermi_level_percent": 68, "with_spin_orbit": {"sizes_of_spin_moments_μB": {"Pa": 1.14}, "net_spin_moment_μB_per_formula_unit": 1.63}, "without_it_on_the_same_k_points": {"sizes_of_spin_moments_μB": {"Pa": 1.3}, "net_spin_moment_μB_per_formula_unit": 1.79}, "list_of_orders": [{"order": "spins opposed in 2/3 of the Pa–Pa pairs at 8.42 Å and 2/3 at 9.29 Å", "energy_meV_per_magnetic_atom": -10.2}, {"order": "spins opposed in 2/3 of the Pa–Pa pairs at 8.42 Å and 1/3 at 9.29 Å", "energy_meV_per_magnetic_atom": -7.4}, {"order": "parallel spins", "energy_meV_per_magnetic_atom": 0}, {"order": "spins opposed in none of the Pa–Pa pairs at 8.42 Å and all at 9.29 Å", "energy_meV_per_magnetic_atom": 5.6}]}, "ground_state": {"method": "r²SCAN+rVV10", "program": "dft", "energy_above_hull_meV_per_atom": 20}, "notes_on_the_results": {"notes": ["By their coarse meshes of k-points, the list's energies can be several meV off.", "The magnetic order is undecided, since an order that lay near or below parallel spins in rougher runs has no final run on this structure. The values are for the lowest that has one.", "This is the lowest state found from seven collinear starts. The list's distances and energies, per Pa, are from rougher runs with fewer k-points, on the structure to which parallel spins first relaxed. With the two compared states relaxed and with the full k-points, the best other state lies 7.5 meV per Pa higher. The list leaves out the state without moments, which lies at +579.", "Parallel spins gain 19.9 meV per Pa on leaving the crystal's symmetry, under which the electrons share a degenerate level's orbitals equally. That comes from filling some of those orbitals rather than others, together with the distortion, and mostly from the filling if the atoms hardly move.", "Spin–orbit coupling, which the search of orders leaves out, splits an f shell's levels by itself, so the real crystal may gain nothing by distorting.", "Another order, which lay 7.4 meV per Pa below parallel spins in the rougher runs, has no final run on this state's structure. So their lead may be smaller.", "The ground state's Fermi level lies about 0.5 eV above a gap of about 2.1 eV, with 2 electrons between them for every 16 atoms. It isn't a half-metal: the minority spin has a gap of 2.43 eV, but the Fermi level lies 0.14 eV above it. r²SCAN puts the filled 5f levels of protactinium too high and the empty ones too low, which can close a gap, and then makes its magnetic order and spin polarisation unreliable.", "Spin–orbit coupling takes the ground state's density of states at the Fermi level from 0.40 to 0.49 per eV per atom."]}}